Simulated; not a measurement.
{"formula": "TmPtSi", "space_group": "Pnma", "property": "surface energy and work function", "of": {"face": "(1 0 1)", "termination": "Tm2PtSi, with Pt at 0.87 Å beneath it as cut"}, "method": {"name": "r²SCAN on a slab", "program": "our DFT code", "known_error": "In our r²SCAN tests, work functions were 0.2 eV too low on average and up to 0.7 (37 faces of 16 crystals), and five elements' mean surface energies within 21% of measurement; compounds' are untested."}, "notes": ["The surface stress is rough: in our test on one face of a metal, it went from 0.8 to 1.9 N/m with the mesh and the thickness.", "The cut breaks 14.0 Tm–Pt (2.94 to 3.09 Å), 14.0 Tm–Si (3.06 to 3.11 Å), 14.0 Tm–Tm (3.52 to 3.66 Å) and 4.7 Pt–Si (2.53 Å) bonds per nm², for the two new faces together.", "The slab is bare and stoichiometric. A learned potential (PET-OMat) chose its cut and starting positions, from which r²SCAN relaxed it. A reconstruction may have been missed, and no other thickness was tried.", "The values leave out spin–orbit coupling.", "The remaining notes are on the crystal's structure and ground state.", "A real form can lie above another if it is made at high pressure or temperature. DFT can also misrank two forms, as r²SCAN puts rutile above anatase, and hcp Co above bcc.", "Tm is calculated as trivalent, with its 4f electrons held in the core, so their moment and levels are left out. Its PAW file is pslibrary's, regenerated with an added f projector that was set by agreement with VASP.", "The ground state's values with spin–orbit coupling are our DFT code's without it, plus the changes that VASP finds in r²SCAN, since our DFT code can't add it with our PAW files that hold 4f electrons in the core."], "caution": "The crystal's structure or ground state is in some doubt; see the notes after the results.", "structure": {"cell": {"a": 6.885, "b": 4.233, "c": 7.392}, "sites": [["Tm", "4c", 0.0036, 0.25, 0.2018], ["Pt", "4c", 0.2986, 0.25, 0.9151], ["Si", "4c", 0.1876, 0.25, 0.5888]], "relaxed_in": "r²SCAN", "starting_structure": "a calculated one from the Materials Project", "slab": {"atoms": 36, "thickness_A": 15.1, "surface_cell": {"a": 4.23, "b": 10.1, "gamma": 90.0}}}, "values": {"surface_energy_J_per_m2": 1.38, "work_function_eV": 3.2, "tensile_surface_stress_averaged_over_directions_N_per_m": 0.7, "outer_atoms_move_out_from_slab_middle_A": {"Si": -0.08, "Pt": -0.35, "Tm": -0.06}}, "ground_state": {"method": "r²SCAN", "program": "our DFT code", "energy_above_hull_meV_per_atom": 6, "magnetic_order_without_4f_moments": "none"}, "notes_on_the_results": {"notes": ["The remaining notes are on the crystal's structure and ground state.", "The crystal lies 6 meV per atom above another structure of this formula, one built by analogy with a form of YPdSi, in space group Pmmn."]}, "run_times": {"this_property": ["The learned potential PET-OMat, first guess at the structure, which DFT may not use (12 atoms): 7 s on 4 vCPUs (AMD EPYC).", "The learned potential PET-OMat, screening and relaxations of candidate slabs, 3 runs (at most 112 atoms): from 34 s (1 face) to 3.0 min (14 faces) on 16 vCPUs, summing to 4.2 min.", "Our DFT code, r²SCAN relaxation in a fixed cell, 4 runs (cell with vacuum): from 16 s (24 atoms, 54 k-points, 5 steps) to 66 s (24 atoms, 45 k-points, 5 steps) on 16 vCPUs, summing to 2.4 min.", "Our DFT code, r²SCAN single point, 7 runs: from 9 s (12 atoms, 936 k-points) to 81 s (24 atoms, 104 k-points, cell with vacuum) on 16 vCPUs, summing to 3.9 min.", "Together these used 2.8 vCPU-hours.", "These runs were for 4 cuts of its faces together."]}}